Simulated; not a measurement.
{"formula": "Ca4GaAl3", "space_group": "Pmm2", "property": "orbital make-up of the electronic states", "method": {"name": "r²SCAN, with Löwdin's projections of the states", "program": "our DFT code", "known_error": "In our tests on 61 crystals, our DFT code and VASP agreed within 0.05 eV on a centre and 1 point on a share nine times in ten, but another choice of orbitals often changes a share by 10 to 60% of itself, and typically moves a centre by 0.1 eV, or by 0.3 for an early metal's d and 0.7 for a metal's p."}, "notes": ["Our DFT code projects the states on free atoms' orbitals, made orthogonal by Löwdin's method, and our own script averages over energy, so counts and shares are approximate.", "A shell's centre is the mean energy of the middle 80% of its filled states, over all its element's atoms, and its marks are the means around their 10% and 90% points. Its count includes its share of the bonds, so a formally empty shell has one too.", "Energies are from the Fermi level, and states are counted down to −17 eV. A shell may have gaps between its marks, so its centre is a mean and needn't be a level. Weight in a distant band can pull a mark far out, and the centre too.", "Densities of states are of both spins, and are converged to about 5%, except beside narrow peaks and in dips. Those at the Fermi level are averaged over about 0.1 eV, so beside a steep edge they take in its tail.", "The rest of the states lies in shells that aren't named, such as most elements' outer s, or in no orbital, as between the atoms. Most metals' empty p shells aren't projected on, so their neighbours' counts and shares take in part of that weight.", "The empty d shell of Ca is projected on for the shares, and not for the counts.", "The d shell of Ca is wide enough to take in part of the neighbours' states, so its weight at the Fermi level can be too high."], "structure": {"cell": {"a": 4.107, "b": 4.475, "c": 11.789}, "sites": [["Ca", "1a", 0, 0, 0], ["Ca", "1b", 0, 0.5, 0.3038], ["Ca", "1c", 0.5, 0, 0.5079], ["Ca", "1d", 0.5, 0.5, 0.7997], ["Ga", "1a", 0, 0, 0.7193], ["Al", "1b", 0, 0.5, 0.5917], ["Al", "1c", 0.5, 0, 0.2157], ["Al", "1d", 0.5, 0.5, 0.0886]], "relaxed_in": "r²SCAN", "starting_structure": "a calculated one from the Alexandria database"}, "values": {"filled_shells": {"Ga 4s": {"electrons_per_atom": 1.4, "centre_eV": -6.06, "lower_mark_eV": -7.6, "upper_mark_eV": -2.7}, "Ga 4p": {"electrons_per_atom": 2.9, "centre_eV": -1.72, "lower_mark_eV": -4.5, "upper_mark_eV": -0.4}, "Al 3p": {"electrons_per_atom": 2.9, "centre_eV": -1.71, "lower_mark_eV": -4.8, "upper_mark_eV": -0.4}}, "states_at_the_fermi_level_per_eV_per_atom": 0.44, "mean_states_per_eV_per_atom_in_ranges_from_the_fermi_level": {"−1.5 to 0 eV": 0.64, "−0.3 to 0 eV": 0.47, "0 to 0.3 eV": 0.46, "0 to 1.5 eV": 0.63}, "shares_at_the_fermi_level_percent": {"Ca 3d": 39, "Al 3p": 38, "Ga 4p": 13, "Ga 4s": 1, "the rest": 9}, "states_at_the_fermi_level_per_eV_per_atom_of_its_element": {"Ca 3d": 0.35, "Ga 4s": 0.022, "Ga 4p": 0.47, "Al 3p": 0.45}}, "ground_state": {"method": "r²SCAN", "program": "our DFT code", "energy_above_hull_meV_per_atom": 36, "magnetic_order": "none"}, "notes_on_the_results": {"notes": ["Within 1.5 eV of the Fermi level the density of states, per eV and atom and averaged over about 0.1 eV, is highest (0.86) at −0.70 eV. Within 1.5 eV of the Fermi level it is lowest (0.44) at the Fermi level."]}, "run_times": {"this_property": ["Our DFT code, r²SCAN single point with density of states, 2 runs (8 atoms, 216 k-points, 1,440-point k-mesh for the density of states): 27 to 31 s each on 16 vCPUs (AMD EPYC).", "Of these, the runs added for the analysis of the shells (methods run: r²SCAN) used 8.3 vCPU-minutes.", "Of these, the runs added for the analysis of the Fermi level (methods run: r²SCAN) used 7.2 vCPU-minutes.", "A calculation may also rest on runs that weren't added for it."]}}